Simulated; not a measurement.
{"reaction": "[Co(SO₄)(H₂O)₅]⁺ + SO₄²⁻ ⇌ [Co(SO₄)₂(H₂O)₄]⁻ + H₂O", "what": "Binding of SO₄²⁻, to give Co(III) with 2 × sulfate, at a net charge of −1", "ligand": {"name": "sulfate", "as_a_neutral_molecule": "H₂SO₄", "SMILES_without_its_movable_protons,_and_with_its_donors_numbered": "[O-:1]S([O-:2])(=[O:3])=[O:4]"}, "about": "An equilibrium in water at 25 °C and infinite dilution, of the sort that decides what wet etches, cleans and polishes dissolve and keep in solution. A complex here has one central atom, and is given in its lowest form found, with whatever number of bound waters that has. Ions and ligands are crossed to fill series, so many of these species would really precipitate, polymerise or react further, or form too slowly to be seen, and none of that is considered.", "series": ["Binding of SO₄²⁻, to give M(III) with 2 × sulfate, at a net charge of −1", "Binding of L, with a charge of −2, to give Co(III) with 2 × L, at a net charge of −1", "Binding of SO₄²⁻, to give Co(III) with n × sulfate, at a net charge of +3 − 2n"], "method": {"solvent": "There are two models of the water, both inside a continuum. The fuller one gives each solute 12 explicit outer waters, beyond any that are bound to its centre. The other has no outer waters. The continuum has no hydrogen bonds, and hydrates small or highly charged ions too weakly, so without outer waters a reaction that neutralises charge is often too favourable by many powers of ten.", "structures": "The learned potential OrbMol-v2, with a cheap continuum and corrections from DFT, searched the number of bound waters, the donors, the protons' places, the shape and the conformation. The lowest forms were then relaxed in B3LYP-D4 by PySCF, in C-PCM water with SMD's radii, with def2-SVP on H to F, def2-TZVP on heavier atoms (less the main groups' f functions), and diffuse functions on N, chalcogens and halogens. They were ranked by their free energy in ωB97M-V, the main method, less 8 kJ/mol for each bound water, which is our estimate of its gain from outer waters. The lowest was given outer waters, as were any close second and any likely form with one or two more bound waters, which may last only among outer ones. The lowest of those was then taken, by that method and the potential's vibrations, or by DFT's own where those were in doubt. It's used in every method. The model with no outer waters uses the form from which that cluster was begun, which needn't be its own lowest. Except under its clusters, a species is described below as it is with no outer waters.", "outer_waters": "The learned potential searched about 250 arrangements of the outer waters on that form, and B3LYP-D4 relaxed the whole of the likeliest cluster in which the solute keeps its protons and ligands. Its vibrations are from one-sided differences of DFT's forces, less the potential's estimate of their anharmonic error. A solute X has the chemical potential of X(H₂O)₁₂, less that of (H₂O)₁₂ at a twelfth of the liquid's concentration. One minimum so stands for the liquid's many arrangements. Bound waters may come off as it relaxes, which leaves more than 12 outer ones, and those further ones are subtracted at water's own chemical potential. The solute's conformation isn't searched again among the waters, so it may keep an inner hydrogen bond that they would really open. A free ligand, or an ion with only water's ligands, usually has the mean of two or three independent searches. Any CCSD(T) value with outer waters is ωB97M-V's, plus what CCSD(T) changes in the reaction without them, in which each proton is for this counted as H₃O⁺ less H₂O. There is none if a species has another form among the waters.", "free_energies": "All methods share the terms for nuclear motion: a rigid rotor with B3LYP-D4's unscaled harmonic vibrations, from differences of its forces, with Grimme's free-rotor entropy for modes under about 100 cm⁻¹. Small imaginary wavenumbers, which waters' nearly free turns often give, count as real. The terms include the spin's multiplicity and the symmetry number, which for a complex and its clusters is that of its donors on the nearest ideal polyhedron, halved if it's chiral and its ligand isn't. A linear complex has the whole molecule's, if that is larger. Other forms, conformers and orbital degeneracy aren't counted. Solutes are at 1 mol/L, and water is the pure liquid.", "stand_ins": "So it searched again, with a closed-shell element standing in for the centre, for the forms of [Co(SO₄)(H₂O)₅]⁺, and for the forms and outer waters of [Co(SO₄)₂(H₂O)₄]⁻. DFT relaxed both results with the real element, and the second was taken if it was clearly lower or a new form.", "energies": "Final energies are single points by PySCF, in the def2-TZVPD basis with density fitting, in SMD's continuum of water at 25 °C, with SMD18's radii for Br and I and at least 2 Å for each metal. Elements past Kr have def2's scalar-relativistic core potentials, and there is no other relativity, no spin–orbit coupling and no counterpoise correction. The second continuum is C-PCM, with 1.2 times the van der Waals radii (1.32 Å for H, and at least 2.4 Å for metals) and no surface tensions. The values in a vacuum are on the same structures. There most ions with two or more negative charges don't bind their last electrons, which only the basis holds in.", "water": "With outer waters, a water molecule's chemical potential is the step from (H₂O)₁₂ to (H₂O)₁₃, by the means of about 16 searches of each. Without them, it's that of one molecule in the continuum, at 55.34 mol/L.", "properties": "Charges, spins and Wiberg's bond orders are of ωB97M-V's orbitals in SMD, in intrinsic atomic orbitals that are built on the free atoms' Hartree–Fock orbitals. The frontier levels are that calculation's too, where the lowest empty one is often a diffuse state, and the dipole is about the centre of mass.", "tests": "Of 464 species that were searched again with twice the starts, 13 came out over 14 kJ/mol lower with outer waters, which is 2.5 powers of ten in a constant, and 13 as much higher. The largest fall was 25 kJ/mol. Of 925 searches of outer waters on ions that had several, 1 ended over 25 kJ/mol above their middle one, or the lower of two. Such a stray is left out, but wouldn't be noticed in a complex with a ligand, which nearly always has only one. In 189 reactions with no outer waters, ωB97M-V/def2-QZVPPD was 2.9 kJ/mol from the main method on average (4.2% of their free energies' mean size). In 189 reactions with no outer waters, ωB97M-V by Psi4 was 0.9 kJ/mol from the main method on average (1.3% of their free energies' mean size).", "runs": "The runs below include those on rival forms, whose warnings needn't apply to the forms that are used."}, "results": [{"model": "with 12 outer waters", "equation": "[Co(SO₄)(H₂O)₅]⁺ + SO₄²⁻ ⇌ [Co(SO₄)₂(H₂O)₄]⁻ + H₂O", "known_error": "Against 553 binding constants that were measured, or follow from measured constants, ωB97M-V's values with 12 outer waters were 2.5 powers of ten off on average (50% of their mean size), with a mean error of +1.8. The other methods' average misses were: PBE0-D3(BJ) 3.3, r²SCAN-D4 2.9, CCSD(T) 2.5 (on 131). Between like-charged cases that differ only in the ion or the ligand, the 2741 changes were off by 67% of their measured mean size, and 92% of the 1754 of a power of ten or more had the right sign. Within one oxidation state, the 2708 changes were off by 67% of their measured mean size, and 92% of the 1736 of a power of ten or more had the right sign. The check of ωB97M-V, whose marks were 2 powers of ten, 50% and 85%, was missed. For the 270 with a ligand that we class, like this one, as binding by one donor, the mean error was +0.3, with a standard deviation of 1.9. For the 7 with this case's charges, the mean error was +0.3, with a standard deviation of 2.8. For the 2 with this ion, the mean error was +4.0. For the 24 with this ligand, the mean error was +0.9, with a standard deviation of 1.7.", "scatter": "Independent searches of one solute's outer waters scatter by about 6 kJ/mol, which here is a standard deviation of about 1.5 in the value.", "log₁₀ K of binding": {"ωB97M-V": 3.9, "PBE0-D3(BJ)": 5.5, "r²SCAN-D4": 5.0}, "agreement": "The 3 methods agree in sign, and span 1.6, or 41% of ωB97M-V's value. They share the structures and the model of the water, whose errors aren't in that spread."}, {"model": "with no outer waters", "equation": "[Co(SO₄)(H₂O)₅]⁺ + SO₄²⁻ ⇌ [Co(SO₄)₂(H₂O)₄]⁻ + H₂O", "known_error": "Against 553 binding constants that were measured, or follow from measured constants, ωB97M-V's values with no outer waters were 9.3 powers of ten off on average (185% of their mean size), with a mean error of +9.3. The other methods' average misses were: PBE0-D3(BJ) 10.0, r²SCAN-D4 10.1, LC-ωPBE-D3(BJ) 10.4, CCSD(T) 9.1 (on 188). Between like-charged cases that differ only in the ion or the ligand, the 2741 changes were off by 121% of their measured mean size, and 93% of the 1754 of a power of ten or more had the right sign. Within one oxidation state, the 2708 changes were off by 120% of their measured mean size, and 93% of the 1736 of a power of ten or more had the right sign. The check of ωB97M-V, whose marks were 2 powers of ten, 50% and 85%, was missed. For the 270 with a ligand that we class, like this one, as binding by one donor, the mean error was +6.9, with a standard deviation of 5.1. For the 7 with this case's charges, the mean error was +9.1, with a standard deviation of 3.3. For the 2 with this ion, the mean error was +27.5. For the 24 with this ligand, the mean error was +8.6, with a standard deviation of 3.5.", "log₁₀ K of binding": {"ωB97M-V": 15.3, "PBE0-D3(BJ)": 16.4, "r²SCAN-D4": 17.3, "LC-ωPBE-D3(BJ)": 15.4}, "agreement": "The 4 methods agree in sign, and span 2.0, or 13% of ωB97M-V's value. They share the structures and the model of the water, whose errors aren't in that spread.", "in_another_continuum": {"ωB97M-V in C-PCM": 24.6}}], "free_energy's_parts_kJ_per_mol": {"ωB97M-V energy in a vacuum": -1264.4, "ωB97M-V SMD solvation": 1161.8, "B3LYP-D4 nuclear motion, with spin and symmetry": 15.5, "total with no outer waters": -87.1, "ωB97M-V change to the model with outer waters": 64.7, "total with 12 outer waters": -22.4}, "species": [{"species": "[Co(SO₄)(H₂O)₅]⁺", "spin": "singlet", "spins_tried": ["singlet", "quintet"], "coordination_number": 6, "shape": "octahedral", "opposite_each_other": ["H₂O and H₂O", "H₂O and H₂O", "H₂O and sulfuryl O of SO₄"], "bonds_to_the_centre": [{"donor": "sulfuryl O of SO₄", "B3LYP-D4_lengths_Å": [1.884], "ωB97M-V_bond_orders": [0.45]}, {"donor": "H₂O", "B3LYP-D4_lengths_Å": [1.915, 1.916, 1.927, 1.927, 1.942], "ωB97M-V_bond_orders": [0.38, 0.38, 0.34, 0.34, 0.31]}], "ωB97M-V_charges_e": {"Co": 1.5, "SO₄": -1.44, "H₂O, on average": 0.19}, "most_positive_proton": {"on": "O", "ωB97M-V_charge_e": 0.455, "B3LYP-D4_bond_length_Å": 0.975}, "ωB97M-V_levels_eV": {"highest filled": -10.501, "lowest empty": -1.07}, "ωB97M-V_dipole_D": 27.26, "ωB97M-V_SMD_solvation_energy_kJ_per_mol": -555.7, "B3LYP-D4_zero_point_energy_kJ_per_mol": 392.1, "symmetry_number": 4, "searched": {"relaxations by the learned potential": 1320, "constitutions ranked by DFT": 57, "forms that DFT began to relax": 29}, "other_forms": [{"form": "[Co(SO₄)(H₂O)₄]⁺", "spin": "singlet", "shape": "octahedral", "donors": {"sulfuryl O of SO₄": 2, "H₂O": 4}, "free_energy_above_it_with_no_outer_waters_kJ_per_mol": {"ωB97M-V": -1.4, "PBE0-D3(BJ)": 2.8, "r²SCAN-D4": 4.8, "LC-ωPBE-D3(BJ)": -3.2}}, {"form": "[Co(HSO₄)(OH)(H₂O)₄]⁺", "spin": "quintet", "shape": "octahedral", "donors": {"sulfuryl O of HSO₄": 1, "H₂O": 4, "OH": 1}, "the_ligands'_movable_protons_are_on": {"sulfuryl O": 1}, "free_energy_above_it_with_no_outer_waters_kJ_per_mol": {"ωB97M-V": 41.1, "PBE0-D3(BJ)": 7.5, "r²SCAN-D4": 35.4, "LC-ωPBE-D3(BJ)": 37.7}}], "forms_compared_with_outer_waters": {"about": "Each is from its own search, and as DFT left it. Their free energies are by ωB97M-V and the learned potential's vibrations, and are unsure by about 10 kJ/mol. ", "forms": [{"form": "[Co(SO₄)(H₂O)₅]⁺", "spin": "singlet", "shape": "octahedral", "donors": {"sulfuryl O of SO₄": 1, "H₂O": 5}, "free_energy_kJ_per_mol": 0}, {"form": "[Co(SO₄)(H₂O)₄]⁺", "spin": "singlet", "shape": "octahedral", "donors": {"sulfuryl O of SO₄": 2, "H₂O": 4}, "free_energy_kJ_per_mol": 26}]}, "its_clusters_with_outer_waters": [{"hydrogen_bonds_given_to_the_outer_waters": 8, "hydrogen_bonds_taken_from_them": 5, "ωB97M-V_charge_on_them_e": 0.57, "B3LYP-D4_bonds_to_the_centre_Å": {"sulfuryl O of SO₄": [1.91], "H₂O": [1.898, 1.91, 1.928, 1.93, 1.941]}, "ωB97M-V_chemical_potential_less_that_with_no_outer_waters_kJ_per_mol": -75.5}]}, {"species": "SO₄²⁻", "spin": "singlet", "ωB97M-V_most_negative_donor's_charge_e": -1.14, "ωB97M-V_levels_eV": {"highest filled": -9.054, "lowest empty": 1.174}, "ωB97M-V_dipole_D": 0.01, "ωB97M-V_SMD_solvation_energy_kJ_per_mol": -984.4, "B3LYP-D4_zero_point_energy_kJ_per_mol": 39.5, "symmetry_number": 12, "searched": {"relaxations by the learned potential": 176, "constitutions ranked by DFT": 1, "forms that DFT began to relax": 1}, "its_clusters_with_outer_waters": [{"hydrogen_bonds_given_to_the_outer_waters": 0, "hydrogen_bonds_taken_from_them": 10, "ωB97M-V_charge_on_them_e": -0.57, "ωB97M-V_chemical_potential_less_that_with_no_outer_waters_kJ_per_mol": -30.4}, {"hydrogen_bonds_given_to_the_outer_waters": 0, "hydrogen_bonds_taken_from_them": 9, "ωB97M-V_charge_on_them_e": -0.55, "ωB97M-V_chemical_potential_less_that_with_no_outer_waters_kJ_per_mol": -24.2}, {"hydrogen_bonds_given_to_the_outer_waters": 0, "hydrogen_bonds_taken_from_them": 10, "ωB97M-V_charge_on_them_e": -0.57, "ωB97M-V_chemical_potential_less_that_with_no_outer_waters_kJ_per_mol": -30.1}]}, {"species": "[Co(SO₄)₂(H₂O)₄]⁻", "spin": "singlet", "spins_tried": ["singlet", "quintet"], "coordination_number": 6, "shape": "octahedral", "opposite_each_other": ["H₂O and H₂O", "H₂O and H₂O", "sulfuryl O of SO₄ and sulfuryl O of SO₄"], "bonds_to_the_centre": [{"donor": "sulfuryl O of SO₄", "B3LYP-D4_lengths_Å": [1.914, 1.914], "ωB97M-V_bond_orders": [0.39, 0.39]}, {"donor": "H₂O", "B3LYP-D4_lengths_Å": [1.924, 1.924, 1.929, 1.929], "ωB97M-V_bond_orders": [0.36, 0.36, 0.36, 0.36]}], "ωB97M-V_charges_e": {"Co": 1.48, "SO₄, on average": -1.5, "H₂O, on average": 0.13}, "most_positive_proton": {"on": "O", "ωB97M-V_charge_e": 0.441, "B3LYP-D4_bond_length_Å": 0.973}, "ωB97M-V_levels_eV": {"highest filled": -10.273, "lowest empty": -0.634}, "ωB97M-V_dipole_D": 0.02, "ωB97M-V_SMD_solvation_energy_kJ_per_mol": -347.4, "B3LYP-D4_zero_point_energy_kJ_per_mol": 368.8, "symmetry_number": 8, "searched": {"relaxations by the learned potential": 1232, "constitutions ranked by DFT": 117, "forms that DFT began to relax": 34}, "other_forms": [{"form": "[Co(SO₄)₂(H₂O)₃]⁻", "spin": "singlet", "shape": "octahedral", "donors": {"sulfuryl O of SO₄": 3, "H₂O": 3}, "free_energy_above_it_with_no_outer_waters_kJ_per_mol": {"ωB97M-V": 2.4, "PBE0-D3(BJ)": 5.3, "r²SCAN-D4": 6.1, "LC-ωPBE-D3(BJ)": 0.4}}, {"form": "[Co(SO₄)₂(H₂O)₄]⁻", "spin": "quintet", "shape": "octahedral", "donors": {"sulfuryl O of SO₄": 2, "H₂O": 4}, "free_energy_above_it_with_no_outer_waters_kJ_per_mol": {"ωB97M-V": 39.9, "PBE0-D3(BJ)": -1.1, "r²SCAN-D4": 21.8, "LC-ωPBE-D3(BJ)": 38.6}}], "B3LYP-D4_harmonic_wavenumbers_cm⁻¹": "10 39 83 91 167 178 184 211 215 241 245 252 272 290 294 307 358 374 392 405 408 426 441 452 463 480 480 501 516 567 571 608 615 622 653 777 793 800 814 866 910 984 993 1014 1021 1048 1070 1090 1094 1190 1192 1586 1587 1608 1609 3036 3039 3054 3069 3750 3751 3752 3754", "B3LYP-D4_atoms_Å": "Co 0.000 0.000 0.000; O 1.739 0.791 0.116; S 2.729 0.543 1.273; O 2.054 0.979 2.519; O 2.989 -0.916 1.318; O 3.924 1.316 0.980; O -1.740 -0.791 -0.115; S -2.728 -0.547 -1.275; O -2.986 0.913 -1.327; O -3.924 -1.317 -0.980; O -2.051 -0.989 -2.518; O 0.626 -1.727 0.589; O 0.409 -0.490 -1.815; O -0.627 1.727 -0.589; O -0.409 0.490 1.815; H 0.601 -2.368 -0.142; H 1.591 -1.634 0.861; H 0.839 0.239 -2.295; H -0.452 -0.698 -2.293; H -1.590 1.632 -0.866; H -0.606 2.366 0.144; H 0.453 0.693 2.294; H -0.842 -0.238 2.293", "its_clusters_with_outer_waters": [{"hydrogen_bonds_given_to_the_outer_waters": 4, "hydrogen_bonds_taken_from_them": 9, "ωB97M-V_charge_on_them_e": 0.08, "B3LYP-D4_bonds_to_the_centre_Å": {"sulfuryl O of SO₄": [1.901, 1.904], "H₂O": [1.918, 1.919, 1.931, 1.933]}, "ωB97M-V_chemical_potential_less_that_with_no_outer_waters_kJ_per_mol": -48.2}], "the_first_cluster's_B3LYP-D4_atoms_Å": "Co 0.000 0.000 0.000; O 1.677 0.490 0.757; S 2.238 0.020 2.099; O 1.292 0.425 3.160; O 2.353 -1.455 2.057; O 3.542 0.675 2.220; O -1.693 -0.466 -0.730; S -2.185 -0.173 -2.146; O -2.244 1.297 -2.313; O -3.521 -0.785 -2.216; O -1.240 -0.770 -3.103; O 0.000 -1.771 0.771; O 0.961 -0.683 -1.532; O 0.007 1.734 -0.821; O -0.912 0.717 1.528; H -0.090 -2.473 0.041; H 0.847 -1.937 1.251; H 1.646 -0.002 -1.845; H 0.318 -0.812 -2.274; H -0.826 1.886 -1.323; H 0.151 2.500 -0.173; H -0.328 0.640 2.317; H -1.809 0.280 1.748; O 0.468 3.714 0.793; H 0.499 4.554 0.311; H 1.356 3.631 1.234; O 4.717 0.086 -0.492; H 4.325 -0.816 -0.547; H 4.475 0.392 0.402; O -3.185 -3.303 -0.984; H -3.781 -3.989 -1.322; H -3.434 -2.474 -1.449; O -3.212 -0.309 2.128; H -3.854 -0.083 1.409; H -3.067 -1.282 2.036; O -3.686 2.797 -0.443; H -3.072 2.971 0.287; H -3.142 2.336 -1.119; O -0.438 -3.586 -1.031; H -1.422 -3.542 -1.110; H -0.100 -3.317 -1.899; O -2.505 -2.930 1.722; H -2.822 -3.107 0.809; H -1.589 -2.623 1.589; O -4.954 0.359 0.084; H -4.631 1.281 -0.047; H -4.607 -0.118 -0.696; O 1.541 2.845 4.520; H 1.391 1.969 4.100; H 0.659 3.242 4.590; O 3.213 -2.307 -0.531; H 2.994 -2.187 0.415; H 2.431 -1.943 -0.986; O 2.831 3.515 2.144; H 2.425 3.449 3.040; H 3.232 2.633 2.022; O 2.827 0.980 -2.271; H 2.550 1.885 -2.061; H 3.549 0.770 -1.624"}], "run_times": ["a search by a learned potential (OrbMol-v2, with a cheap continuum), with single points by B3LYP-D4 in C-PCM water in PySCF, 2 runs (21 atoms): 327 to 1,767 s each on 16 vCPUs (AMD EPYC).", "relaxation of the likeliest forms by B3LYP-D4 in C-PCM water, in PySCF, 2 runs (21 atoms): 889 to 1,047 s each on 8 vCPUs (Intel Xeon).", "a search by a learned potential (OrbMol-v2, with a cheap continuum), with single points and forces by B3LYP-D4 in C-PCM water in PySCF, 5 runs (21 to 23 atoms): 332 to 2,525 s each on 16 vCPUs (AMD EPYC, Intel Xeon).", "a search by a learned potential (OrbMol-v2, with a cheap continuum and a closed-shell stand-in for the centre), with single points and forces by B3LYP-D4 in C-PCM water in PySCF, 3 runs (21 to 23 atoms): 495 to 2,989 s each on 16 vCPUs (AMD EPYC, Intel Xeon).", "relaxation of the likeliest forms by B3LYP-D4 in C-PCM water, in PySCF, 7 runs (21 to 23 atoms): 482 to 3,773 s each on 16 vCPUs (AMD EPYC, Intel Xeon).", "a search by a learned potential (OrbMol-v2, with a cheap continuum), with single points by B3LYP-D4 in C-PCM water in PySCF, 2 runs (3 to 5 atoms): 18 to 42 s each on 8 vCPUs (AMD EPYC).", "relaxation of the likeliest forms by B3LYP-D4 in C-PCM water, in PySCF, 2 runs (3 to 5 atoms): 17 to 28 s each on 4 vCPUs (AMD EPYC).", "vibrations by B3LYP-D4 in C-PCM water, in PySCF, 2 runs (3 to 5 atoms): 5 to 33 s each on 4 vCPUs (AMD EPYC).", "def2-TZVPD single points in PySCF, in four functionals in SMD water, and in ωB97M-V also in C-PCM and a vacuum, 13 runs (3 to 21 atoms): 11 to 2,307 s each on 4 vCPUs (AMD EPYC).", "vibrations by B3LYP-D4 in C-PCM water, in PySCF, 6 runs (18 to 23 atoms): 322 to 1,571 s each on 16 vCPUs (AMD EPYC, Intel Xeon).", "a search of outer waters by a learned potential (OrbMol-v2, with a cheap continuum), 6 runs (41 to 59 atoms): 677 to 1,354 s each on 32 vCPUs (AMD EPYC, Intel Xeon).", "relaxation with outer waters by B3LYP-D4 in C-PCM water, in PySCF, 5 runs (41 to 57 atoms): 546 to 1,732 s each on 16 vCPUs (AMD EPYC, Intel Xeon).", "def2-TZVPD single points in PySCF, in three functionals in SMD water, 3 runs (54 to 59 atoms): 1,129 to 1,850 s each on 32 vCPUs (AMD EPYC, Intel Xeon).", "vibrations with outer waters by B3LYP-D4 in C-PCM water, in PySCF, 10 runs (41 to 59 atoms): 1,433 to 6,737 s each on 32 vCPUs (AMD EPYC, Intel Xeon).", "def2-TZVPD single points in PySCF, in three functionals in SMD water, 3 runs (41 atoms): 486 to 652 s each on 16 vCPUs (AMD EPYC).", "def2-TZVPD single points in PySCF, in four functionals in SMD water, and in ωB97M-V also in C-PCM and a vacuum, 11 runs (20 to 23 atoms): 706 to 1,569 s each on 8 vCPUs (AMD EPYC, Intel Xeon).", "vibrations by B3LYP-D4 in C-PCM water, in PySCF (23 atoms): 1,071 s on 32 vCPUs (AMD EPYC).", "relaxation with outer waters by B3LYP-D4 in C-PCM water, in PySCF, 2 runs (59 atoms): 1,169 to 1,799 s each on 32 vCPUs (AMD EPYC).", "a search of outer waters by a learned potential (OrbMol-v2, with a cheap continuum), with a closed-shell stand-in for the centre (59 atoms): 838 s on 32 vCPUs (Intel Xeon)."]}